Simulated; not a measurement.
{"formula": "ScCrTeO6", "space_group": "P-31c", "property": "altermagnetism and spin splitting", "method": {"name": "r²SCAN+U (U = 1 eV on Cr)", "program": "dft", "known_error": "Its classing of a given order agreed with a second analysis for all 137 antiferromagnets in our tests, so it is as sure as the calculated order and structure."}, "notes": ["These values belong to the calculated collinear order, which may well not be the real one, and another order would have others.", "The values leave out spin–orbit coupling.", "The remaining notes are on the crystal's structure and ground state.", "In our tests on oxides, the gap in r²SCAN with a U missed measured ones by 0.5 eV on average, and was about as often too wide as too narrow.", "r²SCAN+U can choose the wrong magnetic order, or give one to a crystal that really has none."], "values": {"is_altermagnet": false, "largest_spin_moment_within_a_sphere_μB": 2.42}, "structure": {"cell": {"a": 5.056, "c": 9.101}, "sites": [["Sc", "2b", 0, 0, 0], ["Cr", "2c", "1/3", "2/3", 0.25], ["Te", "2d", "2/3", "1/3", 0.25], ["O", "12i", 0.0085, 0.3537, 0.6341]], "relaxed_in": "r²SCAN+U (U = 1 eV on Cr)", "starting_structure": "a calculated one from the Open Quantum Materials Database"}, "ground_state": {"method": "r²SCAN+U", "program": "dft", "energy_above_hull_meV_per_atom": 21, "magnetic_order": "antiferromagnetic"}, "notes_on_the_results": {"notes": ["In the calculated order, spins are opposed in 2/3 of the Cr–Cr pairs at 5.06 Å and in 1/3 at 5.41 Å. The real crystal's pattern can be another.", "It isn't an altermagnet, since a translation takes one spin's atoms to the other's, which makes the two spins' bands the same at every k-point. None of the orders that were searched is one."]}}